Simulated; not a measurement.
{"formula": "Fe3Ni12Si", "space_group": "P4/mmm", "property": "magnetic ground state among collinear orders", "method": {"name": "r²SCAN", "program": "dft", "known_error": "On metals of V to Ni other than oxides and halides in our tests, it told rightly whether a magnet has a net moment or is an antiferromagnet in 82 of 96, made strong magnets' net moments 14% too large on average, and gave moments to 13 of 22 that have no magnetic order. Its competing phases and elements may have used any of our builds. Put on one zero, their energies agreed within 0.13 meV per atom in nine of ten, but about one magnetic run in fifty ended in another state."}, "notes": ["The moments are spins alone, and a site's is that within a sphere whose radius is about 0.4 of its atom's shortest bond.", "A label such as Fe1 counts that element's sites, in the structure's order.", "Moments that are too large can reverse the polarisation's sign, as they do in iron.", "r²SCAN puts the magnetic metals Cr, Fe and Co too low in energy beside many of their compounds, so one that has been made can seem unstable, most of all where that element is among its competing phases.", "In our tests r²SCAN made most magnetic metals' net moments too large, a few by over half. A weak moment can be several times too large, and even a large one may not be real."], "caution": "Some of these results are doubtful; see the notes after them.", "structure": {"cell": {"a": 3.505, "c": 13.997}, "sites": [["Fe", "1a", 0, 0, 0], ["Fe", "2g", 0, 0, 0.2513], ["Ni", "1c", 0.5, 0.5, 0], ["Ni", "1d", 0.5, 0.5, 0.5], ["Ni", "2h", 0.5, 0.5, 0.252], ["Ni", "4i", 0, 0.5, 0.1259], ["Ni", "4i", 0, 0.5, 0.3776], ["Si", "1b", 0, 0, 0.5]], "relaxed_in": "r²SCAN", "starting_structure": "a calculated one from the Alexandria database"}, "values": {"magnetic_order": "ferromagnetic", "kind_of_order_is_decided_in_this_method": false, "net_moment_μB_per_formula_unit": 16.81, "magnetisation_T": 1.14, "site_moments_μB": {"Fe1": 3.2, "Fe2": 3.22, "Ni1": 0.8, "Ni2": 0.39, "Ni3": 0.78, "Ni4": 0.81, "Ni5": 0.55}, "spin_polarisation_at_fermi_level_percent": -55, "list_of_orders": [{"order": "parallel spins", "energy_meV_per_magnetic_atom": 0}, {"order": "spins opposed in none of the Fe1–Fe1 pairs at 3.51 Å, none of the Fe1–Fe2 pairs at 3.52 Å and all of the Fe2–Fe2 pairs at 6.96 Å", "energy_meV_per_magnetic_atom": 3.7}, {"order": "spins opposed in 1/4 of the Fe1–Fe1 pairs at 3.51 Å, none of the Fe1–Fe2 pairs at 3.52 Å and none of the Fe2–Fe2 pairs at 6.96 Å", "energy_meV_per_magnetic_atom": 49}, {"order": "spins opposed in all of the Fe1–Fe1 pairs at 3.51 Å, none of the Fe1–Fe2 pairs at 3.52 Å and all of the Fe2–Fe2 pairs at 6.96 Å", "energy_meV_per_magnetic_atom": 94}]}, "ground_state": {"method": "r²SCAN", "program": "dft", "energy_above_hull_meV_per_atom": 11}, "notes_on_the_results": {"notes": ["By their coarse meshes of k-points, the list's energies can be several meV off.", "The polarisation is averaged over about 0.1 eV, and is negative since it favours the minority spin.", "The magnetic order is undecided, since the lowest states are too close to rank with confidence. One of them has opposed spins and no net moment, and the values are for another.", "This is the lowest state found from 16 collinear starts. The list's distances and energies, per magnetic atom, are from rougher runs with fewer k-points, on the structure relaxed from parallel spins. With the two compared states relaxed and with the full k-points, the best other state lies 3.9 meV per magnetic atom higher. The list leaves out further states, from +59 up. The atoms that count as magnetic here are all of the Fe and 11/12 of the Ni."]}}